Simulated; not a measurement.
{"formula": "Sr8P5Br", "space_group": "I-4", "property": "refractive index and optical absorption", "method": {"name": "r²SCAN+rVV10 by independent particles, moved to HSE06's gap, without excitons, local fields, phonons or spin–orbit coupling", "program": "dft", "known_error": "In our tests on 54 crystals with direct gaps over 1.2 eV, it missed the refractive index measured below the gap by 3% on average, while Abbe numbers were about a quarter too high, and absorption near the edge was often only half the measured."}, "notes": ["The onsets share the error of HSE06's gap. In our tests on 150 semiconductors to which it gave 1 to 4 eV, HSE06 missed the measured gap by 0.3 eV on average, and was up to about 1 eV too narrow in ionic ones.", "The remaining notes are on the crystal's structure and ground state.", "The gap in r²SCAN+rVV10 is typically 20 to 30% too narrow, by our tests."], "structure": {"cell": {"a": 9.292, "c": 9.235}, "sites": [["Sr", "8g", 0.0681, 0.3091, 0.9311], ["Sr", "8g", 0.0741, 0.1686, 0.3088], ["P", "2a", 0, 0, 0], ["P", "8g", 0.1335, 0.2473, 0.6207], ["Br", "2c", 0, 0.5, 0.25]], "relaxed_in": "r²SCAN+rVV10", "starting_structure": "a calculated one from the Alexandria database"}, "values": {"refractive_index_at_long_wavelengths": 2.63, "electronic_permittivity": 6.92, "refractive_index_at_589_nm": 3.07, "refractive_index_at_589_nm_by_polarisation": {"across c": 3.03, "along c": 3.14}, "birefringence_at_long_wavelengths": 0.042, "birefringence_at_589_nm": 0.112, "abbe_number": null, "onset_of_direct_absorption_at_1_per_μm_eV": 2.32, "onset_above_band_gap_eV": 0.07, "onset_of_direct_absorption_at_10_per_μm_eV": 2.67, "direct_absorption_at_589_nm_per_μm": 0, "efficiency_of_an_ideal_solar_cell_0.5_μm_thick_by_direct_absorption_percent": 15.7}, "ground_state": {"method": "r²SCAN+rVV10", "program": "dft", "energy_above_hull_meV_per_atom": 0, "magnetic_order": "none"}, "notes_on_the_results": {"notes": ["Every transition is moved up by 0.34 eV, which makes the least direct gap 2.24 eV, as in HSE06. That is also its band gap.", "The transition across r²SCAN+rVV10's least direct gap, at Γ, is weak: its Kane energy 2|p|²/m is 0.04 eV, as a mean over polarisations (0.06 across c and 0.00 along c). That is summed over the 2 transitions within about 0.03 eV of the lowest. The first transition at that point whose mean Kane energy is 1 eV or more lies 0.06 eV higher.", "Some polarisation reaches 1 per μm at 2.28 eV, and at 2.42 eV all of them do, a spread of 0.13 eV. By axis, it is first reached at 2.42 eV across c and 2.28 eV along c.", "Up to 9 eV, the mean ε₂, smoothed by 0.1 eV, has peaks of 12 at 3.2 eV and 8.3 at 5.4 eV.", "The mean index rises by 0.5953 from 656 to 486 nm, for an Abbe number of 3.5, which doesn't count, since the crystal absorbs at or near those wavelengths.", "Sunlight (AM1.5G) offers 9.8 mA/cm² above the band gap of 2.24 eV, of which a film 500 nm thick on a mirror, with no reflection at its front, absorbs 8.8. With only the radiative loss of a perfect absorber with that gap, a film's efficiency would be 15.7%."]}, "run_times": {"this_property": ["HSE06 single point with band energies (14 atoms, 3×3×3 k-mesh, bands at 4 k-points): 26 s on 16 vCPUs (Intel Xeon).", "r²SCAN+rVV10 single point with independent-particle optics (14 atoms, 45 k-points, 167 bands, k·p interpolation between the k-points): 37 s on 4 vCPUs (AMD EPYC).", "r²SCAN+rVV10 single point with independent-particle optics (14 atoms, 45 k-points, 1 k-point for the optics, 66 empty bands): 24 s on 4 vCPUs (AMD EPYC).", "Together these used 11 vCPU-minutes."]}}